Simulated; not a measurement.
{"material": "amorphous Si₇₈P₂₂ oxide", "family": "silicate glasses and oxynitrides", "design": {"base": "Si", "second": "P", "second_percent": 22, "third": null, "third_percent": 0, "fourth": null, "fourth_percent": 0, "nitrogen": 0}, "nominal_atomic_percent": {"O": 67.85, "P": 7.07, "Si": 25.08}, "method": "One cell of this glass, which learned potentials quenched from the melt and DFT then relaxed. One cell's values scatter about the glass's. Springs kept the hot anions from pairing. So fast a quench leaves more disorder than a real glass has, and the composition may really crystallise or unmix. VASP then calculated the cells in r²SCAN+rVV10 at one k-point, without spin. A cell counts as relaxed if no force is over 0.15 eV/Å. A learned potential proposes how the ions follow a strain or a field, and directions in which it slides are pinned. That can leave one cell's modulus a fifth too high. The moduli are Voigt's averages, an upper bound. Neighbours are counted within 1.32 times the cation's usual distance to its three nearest anions, and their means are over the cations. The mean bond length averages each kind of bond's median. The formation energy is from the elements' crystals and molecules, whose runs had their own cutoff and k-meshes, with no correction. The electrons' responses are plain r²SCAN's. The spectrum is of independent electrons on a finer mesh, with the empty bands raised by HSE06's shift. Tauc's line is fitted where α is 30,000 to 200,000 per cm, and no gap is given where it ends well below the cells' lowest transitions. The index is at 633 nm, from ε∞ in a finite field, with that spectrum's dispersion.", "check_against_measurements": {"summary": "Against measurements on dense films and bulk glasses of oxides and oxynitrides, this method's mean error, and its root-mean-square error in a change, were: density 1% low and 5% (45 cases); Young's modulus 18% low and 21% (29 cases); index 1% high and 3% (34 cases); dielectric constant κ 3% low and 37% (76 cases); Tauc gap 13% low and 23% (31 cases, and 1 with no value). Over amorphous materials of all sorts, they were 1% high and 2% for 50 bond lengths, and 1% high and 13% for 53 coordination numbers. No formation energy or thermal conductivity was compared.", "properties": {"density": {"bar": "met", "least_change_taken_as_resolved": "12%"}, "Young's modulus": {"bar": "missed, with an error in a change of 21% (23% among films), against a bar of 11% and 64% for predicting no change", "least_change_taken_as_resolved": "26%"}, "refractive index": {"bar": "missed, with an error in a change of 4.1% among films, against a bar of 3.5% and 19% for predicting no change", "least_change_taken_as_resolved": "7%"}, "dielectric constant κ": {"bar": "missed, with an error in a change of 37% (45% among films), against a bar of 15% and 90% for predicting no change", "least_change_taken_as_resolved": "45%"}, "Tauc gap": {"bar": "missed, with an error in a change of 23%, against a bar of 9% and 39% for predicting no change", "least_change_taken_as_resolved": "26%"}, "mean bond length": {"bar": "missed, with an error in a change of 2.7% among films, against a bar of 2% and 22% for predicting no change", "least_change_taken_as_resolved": "4%"}, "mean coordination number": {"bar": "missed, with an error in a change of 13% (15% among films), against a bar of 10% and 69% for predicting no change", "least_change_taken_as_resolved": "17%"}}}, "atoms_in_the_cell": {"O": 67, "P": 6, "Si": 26}, "density_g_per_cm3": 2.156, "youngs_modulus_gpa": 55.48, "mean_coordination": 4.0, "mean_bond_length_angstrom": 1.609, "formation_energy_ev_per_atom": -2.819, "static_dielectric_constant": 3.689, "refractive_index": 1.448, "tauc_gap_ev": 7.987, "bulk_modulus_gpa": 31.557, "shear_modulus_gpa": 22.983, "electronic_dielectric_constant": 2.076, "hse06_gap_between_levels_at_gamma_ev": 5.726, "failures": [], "structure_from_the_learned_potential": {"cubic_cell_side_angstrom": 11.497, "positions_angstrom": {"O": [[6.18, 10.604, 4.902], [7.357, 9.464, 7.865], [5.109, 11.468, 0.238], [1.389, 4.413, 7.554], [0.255, 7.963, 8.523], [11.489, 10.52, 8.906], [2.872, 8.304, 3.745], [9.787, 0.906, 7.971], [7.259, 5.281, 11.236], [3.07, 7.754, 6.416], [4.88, 8.497, 8.149], [5.279, 8.177, 4.996], [9.821, 4.956, 11.235], [2.025, 1.786, 5.723], [2.113, 10.627, 1.427], [0.341, 0.021, 6.558], [4.634, 5.53, 3.997], [1.117, 9.137, 10.833], [9.243, 7.6, 7.577], [5.971, 10.258, 9.839], [8.381, 7.891, 0.924], [6.082, 3.142, 8.145], [6.207, 3.979, 5.431], [7.381, 7.661, 10.019], [3.968, 9.252, 11.056], [0.678, 4.623, 9.996], [2.472, 6.324, 2.392], [10.887, 3.168, 8.573], [7.91, 8.641, 5.492], [0.632, 7.115, 4.043], [2.794, 1.193, 11.461], [8.464, 10.383, 1.696], [10.104, 1.829, 2.434], [8.183, 3.321, 9.788], [6.233, 9.346, 0.667], [2.998, 5.68, 11.352], [9.916, 7.311, 10.152], [0.872, 1.339, 1.793], [2.398, 9.288, 8.503], [3.405, 1.359, 2.478], [3.683, 3.513, 5.179], [0.737, 4.977, 0.996], [4.668, 1.671, 9.696], [10.85, 2.4, 6.09], [3.638, 10.13, 5.429], [8.454, 3.02, 0.822], [4.977, 2.504, 0.712], [4.436, 1.125, 5.473], [7.282, 5.415, 8.586], [5.217, 3.177, 3.252], [9.508, 0.661, 0.099], [0.495, 3.287, 3.435], [9.084, 9.707, 10.731], [8.586, 3.264, 7.269], [1.177, 8.296, 1.862], [5.276, 10.985, 7.367], [3.643, 2.396, 7.458], [3.031, 3.868, 1.781], [11.006, 2.768, 0.102], [3.001, 6.708, 8.863], [11.022, 10.2, 1.059], [10.69, 5.578, 8.236], [9.728, 10.024, 6.895], [5.199, 6.314, 10.087], [3.894, 4.2, 9.343], [6.977, 8.731, 3.095], [0.161, 0.868, 4.102]], "P": [[5.129, 4.241, 4.476], [1.686, 7.466, 3.11], [3.466, 2.238, 5.946], [0.278, 4.461, 8.485], [5.213, 9.995, 11.19], [0.075, 1.971, 2.976]], "Si": [[4.897, 11.071, 5.79], [2.324, 5.205, 1.247], [4.399, 1.356, 11.232], [9.562, 10.609, 0.514], [2.32, 0.718, 1.446], [6.767, 6.167, 9.949], [6.598, 9.028, 4.626], [10.387, 7.131, 8.608], [1.009, 9.565, 0.888], [3.321, 8.041, 7.997], [9.957, 2.434, 7.45], [3.72, 5.716, 9.918], [3.695, 8.509, 5.133], [4.17, 2.785, 2.105], [10.686, 11.087, 7.619], [5.848, 9.771, 8.292], [8.403, 4.154, 11.164], [9.752, 2.053, 0.848], [8.704, 8.121, 10.831], [11.308, 4.341, 11.362], [0.465, 1.322, 5.636], [4.597, 2.923, 8.682], [7.512, 9.076, 1.649], [7.526, 3.81, 8.372], [8.555, 8.918, 6.941], [0.957, 9.245, 9.23]]}}, "structure_relaxed_by_dft": {"cubic_cell_side_angstrom": 11.526, "positions_angstrom": {"O": [[6.172, 10.616, 4.928], [7.342, 9.469, 7.878], [5.01, 11.497, 0.164], [1.366, 4.483, 7.577], [0.238, 7.966, 8.563], [11.5, 10.528, 8.939], [2.876, 8.298, 3.772], [9.824, 0.917, 8.025], [7.307, 5.323, 11.269], [3.064, 7.758, 6.444], [4.872, 8.518, 8.172], [5.281, 8.187, 5.032], [9.88, 5.001, 11.305], [2.015, 1.75, 5.819], [2.142, 10.671, 1.378], [0.308, 11.517, 6.578], [4.73, 5.51, 4.076], [1.128, 9.138, 10.855], [9.248, 7.625, 7.607], [5.965, 10.277, 9.862], [8.357, 7.928, 0.927], [6.134, 3.182, 8.264], [6.068, 3.759, 5.507], [7.373, 7.713, 10.053], [4.031, 9.185, 11.117], [0.678, 4.639, 10.022], [2.538, 6.366, 2.355], [10.934, 3.184, 8.588], [7.918, 8.658, 5.505], [0.655, 7.07, 3.981], [2.742, 1.252, 11.457], [8.538, 10.39, 1.752], [10.178, 1.899, 2.47], [8.27, 3.367, 9.839], [6.283, 9.504, 0.685], [3.029, 5.689, 11.366], [9.901, 7.344, 10.186], [0.887, 1.339, 1.821], [2.384, 9.308, 8.519], [3.446, 1.363, 2.43], [3.6, 3.416, 4.984], [0.781, 4.988, 1.003], [4.58, 1.675, 9.635], [10.871, 2.384, 6.115], [3.628, 10.129, 5.453], [8.5, 3.058, 0.848], [4.974, 2.506, 0.627], [4.402, 1.086, 5.469], [7.362, 5.452, 8.624], [5.274, 3.201, 3.179], [9.551, 0.676, 0.169], [0.594, 3.268, 3.489], [9.105, 9.754, 10.791], [8.619, 3.272, 7.311], [1.231, 8.336, 1.869], [5.26, 11.008, 7.391], [3.73, 2.532, 7.36], [3.075, 3.885, 1.769], [11.049, 2.793, 0.116], [2.999, 6.74, 8.903], [11.08, 10.22, 1.054], [10.68, 5.588, 8.305], [9.704, 10.065, 6.948], [5.23, 6.294, 10.074], [3.873, 4.217, 9.341], [6.952, 8.771, 3.104], [0.181, 0.864, 4.121]], "P": [[5.108, 4.159, 4.475], [1.721, 7.468, 3.088], [3.457, 2.228, 5.898], [0.264, 4.492, 8.516], [5.218, 10.02, 11.214], [0.12, 1.982, 3.011]], "Si": [[4.884, 11.078, 5.812], [2.368, 5.22, 1.237], [4.345, 1.373, 11.18], [9.61, 10.643, 0.551], [2.327, 0.736, 1.42], [6.804, 6.198, 9.976], [6.598, 9.042, 4.646], [10.386, 7.151, 8.644], [1.039, 9.589, 0.878], [3.314, 8.061, 8.024], [9.992, 2.438, 7.482], [3.737, 5.731, 9.927], [3.691, 8.507, 5.161], [4.212, 2.789, 2.05], [10.692, 11.11, 7.66], [5.841, 9.792, 8.316], [8.46, 4.201, 11.223], [9.798, 2.089, 0.883], [8.7, 8.169, 10.87], [11.361, 4.366, 11.405], [0.455, 1.3, 5.668], [4.609, 2.968, 8.665], [7.527, 9.126, 1.673], [7.588, 3.84, 8.431], [8.553, 8.936, 6.964], [0.946, 9.254, 9.255]]}}, "run_times": ["melt and quench on the learned potential PET-MAD-S 1.6, 6 runs (96 to 103 atoms): 3,250 to 7,016 s each on 4 vCPUs (AMD EPYC, Intel Xeon).", "r²SCAN+rVV10 relaxation in VASP, 6 runs (96 to 103 atoms): 324 to 518 s each on 16 vCPUs (AMD EPYC, Intel Xeon).", "r²SCAN response to a field in VASP, 4 runs (96 to 103 atoms): 623 to 1,949 s each on 16 vCPUs (AMD EPYC, Intel Xeon).", "r²SCAN response to a field in VASP (again, by damped steps, as the Born charges had missed their sum rule), 3 runs (99 to 103 atoms): 948 to 2,749 s each on 16 vCPUs (AMD EPYC, Intel Xeon).", "r²SCAN+rVV10 force constants in VASP, 4 runs (96 to 103 atoms): 485 to 705 s each on 16 vCPUs (AMD EPYC, Intel Xeon).", "r²SCAN+rVV10 elastic constants in VASP, 6 runs (96 to 103 atoms): 597 to 1,178 s each on 16 vCPUs (AMD EPYC).", "HSE06 levels in VASP, 4 runs (96 to 103 atoms): 113 to 207 s each on 16 vCPUs (AMD EPYC, Intel Xeon).", "r²SCAN optical spectrum in VASP, 4 runs (96 to 103 atoms): 426 to 812 s each on 16 vCPUs (AMD EPYC, Intel Xeon)."]}